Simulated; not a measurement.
{"formula": "Tl3Y2PuTe6", "space_group": "C2/m", "property": "relaxed structure and formation energy", "method": {"name": "r²SCAN+rVV10", "program": "dft", "known_error": "On compounds of Pa to Cm in our tests, with or without rVV10, it missed over 50 measured formation enthalpies by 0.07 to 0.08 eV per atom and 147 volumes by 2.2% on average."}, "notes": ["A learned potential took the relaxation's first steps, and DFT finished it. No distortion of lower symmetry was looked for, except any that an order of spins or orbitals brings, so the crystal may be unstable against one.", "The values with spin–orbit coupling rest on a further run, with no atom moved and the spins started along c. All the others leave it out. With Pa to Cm we haven't tested the coupling's effect on the formation energy against measurement, and it can differ much between functionals and between programs.", "The hull is built from a list of measured and predicted phases of these elements, in the same method. Most of those were relaxed by a learned potential and then loosely by DFT, which in a few left the potential's cell as it was.", "In our tests the cohesive energies of 22 transition metals missed by 0.4 eV per atom on average, and a compound carries its elements' errors in proportion.", "In our tests the cohesive energies of Th to Cm missed by up to 1 eV per atom.", "Without spin–orbit coupling, which lowers free atoms of Tl, Pb, Bi and Po, the cohesive energy is too high.", "The density takes Pu's mass number as 244.", "A label such as Tl1 counts that element's sites, in the structure's order.", "Our list of phases has no other structure of this formula, so none was compared.", "A partly filled 5f shell has several states in r²SCAN, and a calculation can end in one that is up to 0.1 eV per atom above the lowest, with another gap and another ranking of the magnetic orders.", "The moments on plutonium are the spins alone, without the orbital moment, which opposes the spin and is usually as large or larger. The real moments on plutonium, and their order, may be quite different, or they may vanish. With five 5f electrons plutonium's real moment is about 1 μB at most, and with six it is zero, so a larger spin here doesn't mean a larger real moment.", "Plutonium has no stable isotope, so this crystal is radioactive.", "Its gap is called direct or indirect in the zone of the magnetic cell, which is twice as large as the crystal's primitive cell and folds its bands.", "r²SCAN+rVV10 can choose the wrong magnetic order, or give one to a crystal that really has none."], "caution": "Some of these results are doubtful; see the notes after them.", "values": {"formation_energy_eV_per_atom": -1.179, "energy_above_hull_meV_per_atom": 0, "cohesive_energy_eV_per_atom": 4.05, "band_gap_eV": 0.46, "gap_is_direct": false, "least_direct_gap_eV": 0.65, "density_g_per_cm3": 7.21, "volume_Å3_per_atom": 34.57, "magnetic_order": "antiferromagnetic", "kind_of_order_is_decided_in_this_method": true, "net_moment_μB_per_formula_unit": 0.0, "formation_energy_with_spin_orbit_eV_per_atom": -1.132, "band_gap_with_spin_orbit_eV": 0.43, "dimensions_of_bonding": 3, "is_polar": false, "nearest_neighbours_Å": {"Y–Te": 3.09, "Pu–Te": 3.13, "Tl–Te": 3.41}, "neighbours": {"Tl1": "6 Te (2 at 3.41 and 4 at 3.45 Å) [TlTe₆ octahedron, angles 80 to 100°]", "Tl2": "6 Te (2 at 3.42, 2 at 3.44 and 2 at 3.45 Å) [TlTe₆ octahedron, angles 80 to 100°]", "Y": "6 Te at 3.09 Å [YTe₆ octahedron]", "Pu": "6 Te (2 at 3.13 and 4 at 3.14 Å) [PuTe₆ octahedron]", "Te1": "2 Y at 3.09 Å, 1 Pu at 3.13 Å and 3 Tl (1 at 3.41 and 2 at 3.44 Å)", "Te2": "2 Y at 3.09 Å, 1 Pu at 3.14 Å and 3 Tl (1 at 3.42 and 2 at 3.45 Å)"}, "lowest_mixture_of_other_formulas": [{"formula": "TlYTe2", "space_group": "R-3m", "share_of_atoms": 0.667, "formation_energy_eV_per_atom": -1.244, "structure_is_from": "the Materials Project"}, {"formula": "TlPuTe2", "space_group": "R-3m", "share_of_atoms": 0.333, "formation_energy_eV_per_atom": -1.043, "structure_is_from": "Alexandria"}], "energy_above_that_mixture_meV_per_atom": -2}, "structure": {"cell": {"a": 7.693, "b": 13.397, "c": 8.458, "beta": 107.83}, "sites": [["Tl", "2a", 0, 0, 0], ["Tl", "4g", 0, 0.3352, 0], ["Y", "4h", 0, 0.1669, 0.5], ["Pu", "2d", 0, 0.5, 0.5], ["Te", "4i", 0.2339, 0, 0.7161], ["Te", "8j", 0.2414, 0.3306, 0.7172]], "relaxed_in": "r²SCAN+rVV10", "before_relaxation": {"source": "a calculated one from the Alexandria database", "space_group": "C2/m", "cell": {"a": 7.759, "b": 13.435, "c": 8.543, "beta": 107.63}, "sites": [["Tl", "2a", 0, 0, 0], ["Tl", "4g", 0, 0.3342, 0], ["Y", "4h", 0, 0.1669, 0.5], ["Pu", "2d", 0, 0.5, 0.5], ["Te", "4i", 0.2343, 0, 0.714], ["Te", "8j", 0.24, 0.3315, 0.7147]]}}, "notes_on_the_results": {"notes": ["Through its 6 Te, each Tl shares edges with 6 Tl, 4 Y and 2 Pu, and corners with 4 Y and 2 Pu. Through its 6 Te, Y shares edges with 6 Tl, 3 Y and 3 Pu, and corners with 6 Tl. Through its 6 Te, Pu shares edges with 6 Tl and 6 Y, and corners with 6 Tl.", "The formation energy is relative to hcp Tl, hcp Y (ferromagnetic in r²SCAN+rVV10, unlike the real metal; the moments lower that metal by about 40 meV per Y atom), distorted δ-Pu (not its usual form, antiferromagnetic in r²SCAN+rVV10, unlike the real metal) and trigonal Te.", "Spin–orbit coupling changes the gap by at most a third, and on average narrows the direct gaps by under a third of the least one, so the bands are taken not to be inverted by it. Its band edges weren't searched for again with spin–orbit coupling, so its gap with that may be too wide.", "In r²SCAN+rVV10, a gap as narrow as this crystal's is often half the real one, or less."]}, "run_times": {"relaxation_and_ground_state": ["The learned potential PET-OMat, first guess at the structure, which DFT may not use (12 atoms): 8 s on 4 vCPUs (AMD EPYC).", "r²SCAN+rVV10 single point, 2 runs (12 atoms, spin-polarised): 85 s (30 k-points, light settings) and 2.7 min (3×3×3 k-mesh) on 4 vCPUs (Intel Xeon).", "r²SCAN+rVV10 single point, 10 runs (spin-polarised): from 29 s (12 atoms, 40 k-points, light settings) to 1.9 min (12 atoms, 128 k-points) on 16 vCPUs, summing to 9.1 min.", "r²SCAN+rVV10 relaxation, 6 runs (spin-polarised): from 1.8 min (12 atoms, 100 k-points, 2 steps) to 11 min (24 atoms, 30 k-points, 6 steps) on 16 vCPUs (Intel Xeon), summing to 29 min.", "r²SCAN+rVV10 single point with band energies, 3 runs (24 atoms, spin-polarised): from 3.0 min (16 k-points, bands at 11 k-points) to 6.0 min (60 k-points, bands at 81 k-points) on 16 vCPUs (Intel Xeon), summing to 15 min.", "r²SCAN+rVV10+SOC single point with band energies (24 atoms, 16 k-points, bands at 11 k-points): 28 min on 16 vCPUs (Intel Xeon).", "Together these used 22 vCPU-hours."]}}